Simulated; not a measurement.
{"series": "H on C's site in 4H-SiC, at each charge, as a scatterer of heat", "what_changes": "the charge", "about": "These values are gathered from the members' own records, and the series may have further members that aren't given here. A pair of members is compared in the methods that have both. The methods disagree on it if two put it in opposite orders, each by more than any stated margin, and it's otherwise too close to tell if one is within that margin. Signs are counted likewise. A percentage is null where the mean size is within the margin. Agreement between methods doesn't show that they're right.", "quantities": [{"quantity": "the thermal resistivity that 1e20 defects per cm³ add at 300 K, in m K/kW", "methods_and_checks": ["Each value is from VASP's force constants in that method, our T-matrix for one defect, and phono3py's Boltzmann equation, with our own sum over the three lowest branches. HSE06 and PBEsol take part of their force constants from r²SCAN, so the three aren't independent. Scattering by free carriers is left out, and for dopants that give them the measured added resistivity is typically four times r²SCAN's. For other impurities r²SCAN's is typically off by a factor of 1.6, either way. Both missed our pass mark of 1.5. Defects nearly always lower the conductivity, so the tally of signs says little here."], "members": [{"member": "a charge of +1", "note": "It's rough in HSE06 and PBEsol, for a reason that its own record gives. It's at 2a (0, 0, 0.1874). In r²SCAN the guest has moved 1.0 Å off the site of the C that it replaces, so it isn't a plain substitution.", "r²SCAN": 6.61, "HSE06": 6.87, "PBEsol": 6.66}, {"member": "a charge of −1", "note": "It's rough in every method, for a reason that its own record gives. It's at 2a (0, 0, 0.1874). In r²SCAN the guest has moved 1.0 Å off the site of the C that it replaces, so it isn't a plain substitution.", "r²SCAN": 8.05, "HSE06": 8.91, "PBEsol": 8.13}], "agreement": {"all methods": {"on_each_member's_sign": {"agree": 2, "disagree": 0}, "on_each_pair's_order": {"agree": 1, "disagree": 0}}, "HSE06 against r²SCAN": {"on_each_member's_sign": {"agree": 2, "disagree": 0}, "on_each_pair's_order": {"agree": 1, "disagree": 0}, "mean_difference": 0.56, "mean_absolute_difference_as_percent_of_the_mean_size": 7.6, "mean_absolute_difference_in_changes_between_members_as_percent_of_their_mean_size": 41.7}, "PBEsol against r²SCAN": {"on_each_member's_sign": {"agree": 2, "disagree": 0}, "on_each_pair's_order": {"agree": 1, "disagree": 0}, "mean_difference": 0.065, "mean_absolute_difference_as_percent_of_the_mean_size": 0.9, "mean_absolute_difference_in_changes_between_members_as_percent_of_their_mean_size": 2.1}}}, {"quantity": "the fall in the conductivity, as a mean over directions, at 300 K with 1e20 defects per cm³, in per cent", "methods_and_checks": ["Each value is from VASP's force constants in that method, our T-matrix for one defect, and phono3py's Boltzmann equation, with our own sum over the three lowest branches. HSE06 and PBEsol take part of their force constants from r²SCAN, so the three aren't independent. Scattering by free carriers is left out, and for dopants that give them the measured added resistivity is typically four times r²SCAN's. For other impurities r²SCAN's is typically off by a factor of 1.6, either way. Both missed our pass mark of 1.5. Defects nearly always lower the conductivity, so the tally of signs says little here."], "members": [{"member": "a charge of +1", "note": "It's rough in HSE06 and PBEsol, for a reason that its own record gives. It's at 2a (0, 0, 0.1874). In r²SCAN the guest has moved 1.0 Å off the site of the C that it replaces, so it isn't a plain substitution.", "r²SCAN": 73.2, "HSE06": 75.7, "PBEsol": 73.4}, {"member": "a charge of −1", "note": "It's rough in every method, for a reason that its own record gives. It's at 2a (0, 0, 0.1874). In r²SCAN the guest has moved 1.0 Å off the site of the C that it replaces, so it isn't a plain substitution.", "r²SCAN": 76.8, "HSE06": 80.2, "PBEsol": 77.1}], "agreement": {"margin": 1.0, "all methods": {"on_each_member's_sign": {"agree": 2, "disagree": 0}, "on_each_pair's_order": {"agree": 1, "disagree": 0}}, "HSE06 against r²SCAN": {"on_each_member's_sign": {"agree": 2, "disagree": 0}, "on_each_pair's_order": {"agree": 1, "disagree": 0}, "mean_difference": 2.95, "mean_absolute_difference_as_percent_of_the_mean_size": 3.9, "mean_absolute_difference_in_changes_between_members_as_percent_of_their_mean_size": 25.0}, "PBEsol against r²SCAN": {"on_each_member's_sign": {"agree": 2, "disagree": 0}, "on_each_pair's_order": {"agree": 1, "disagree": 0}, "mean_difference": 0.25, "mean_absolute_difference_as_percent_of_the_mean_size": 0.3, "mean_absolute_difference_in_changes_between_members_as_percent_of_their_mean_size": 2.8}}}, {"quantity": "the guest's mean stiffness against being moved alone, as a change in per cent from that of the atom that it replaces", "methods_and_checks": ["Each value is from VASP's force constants in that method, our T-matrix for one defect, and phono3py's Boltzmann equation, with our own sum over the three lowest branches. HSE06 and PBEsol take part of their force constants from r²SCAN, so the three aren't independent. Scattering by free carriers is left out, and for dopants that give them the measured added resistivity is typically four times r²SCAN's. For other impurities r²SCAN's is typically off by a factor of 1.6, either way. Both missed our pass mark of 1.5."], "members": [{"member": "a charge of +1", "note": "It's rough in HSE06 and PBEsol, for a reason that its own record gives. It's at 2a (0, 0, 0.1874). In r²SCAN the guest has moved 1.0 Å off the site of the C that it replaces, so it isn't a plain substitution.", "r²SCAN": -78.0, "HSE06": -79.0, "PBEsol": -78.0}, {"member": "a charge of −1", "note": "It's rough in every method, for a reason that its own record gives. It's at 2a (0, 0, 0.1874). In r²SCAN the guest has moved 1.0 Å off the site of the C that it replaces, so it isn't a plain substitution.", "r²SCAN": -76.0, "HSE06": -77.0, "PBEsol": -77.0}], "agreement": {"margin": 2.0, "all methods": {"on_each_member's_sign": {"agree": 2, "disagree": 0}, "on_each_pair's_order": {"agree": 0, "disagree": 0, "too_close_to_tell": 1}}, "HSE06 against r²SCAN": {"on_each_member's_sign": {"agree": 2, "disagree": 0}, "on_each_pair's_order": {"agree": 0, "disagree": 0, "too_close_to_tell": 1}, "mean_difference": -1.0, "mean_absolute_difference_as_percent_of_the_mean_size": 1.3, "mean_absolute_difference_in_changes_between_members_as_percent_of_their_mean_size": null}, "PBEsol against r²SCAN": {"on_each_member's_sign": {"agree": 2, "disagree": 0}, "on_each_pair's_order": {"agree": 0, "disagree": 0, "too_close_to_tell": 1}, "mean_difference": -0.5, "mean_absolute_difference_as_percent_of_the_mean_size": 0.6, "mean_absolute_difference_in_changes_between_members_as_percent_of_their_mean_size": null}}}]}